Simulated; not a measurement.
{"formula": "Ba3Te2S", "space_group": "P-3m1", "property": "Seebeck coefficient against doping and temperature", "of": {"carriers": "electrons"}, "method": {"name": "Boltzmann equation at a constant relaxation time, on r²SCAN's bands with spin–orbit coupling and without rVV10", "program": "The DFT code and BoltzTraP2 26.3.1", "known_error": "In our only tests with gaps over 1 eV in r²SCAN, on three oxides and TiCoSb, whose gaps reach 2.2 eV, it fell short of all 14 measured coefficients, typically by a third. Our checks add no k-points between the lines that a note describes, so a value can occasionally be off by several times what they show, above all where many bands cross near an edge, as in a supercell."}, "notes": ["Each mass is that of one parabolic band with as many electrons and the same conductivity or Seebeck coefficient.", "The values without an axis are for grains of all orientations side by side.", "While one sign of carrier conducts, the coefficient depends on how the relaxation time changes with energy, and not on its length. The second set of values has scattering in proportion to the density of states, which in doped crystals missed measurements by more, nearly always falling short, and sometimes had the wrong sign.", "The highest power factor is sought among the dopings of 10¹⁷ to 10²¹ per cm³ that give the coefficient the carriers' own sign, and leave the Fermi level within 0.5 eV of the gap.", "Doping only moves the Fermi level in the static crystal's bands, which is crude at 10²¹ per cm³. Phonon drag and polarons are left out, and whether the crystal can be so doped or so heated isn't calculated.", "The remaining notes are on the crystal's structure and ground state.", "The gap in r²SCAN+rVV10 is typically 20 to 30% too narrow, by our tests.", "With spin–orbit coupling a gap in r²SCAN+rVV10 is usually too narrow, so it needn't be nearer the real one than the gap without."], "structure": {"cell": {"a": 4.8, "c": 11.829}, "sites": [["Ba", "1a", 0, 0, 0], ["Ba", "2d", "1/3", "2/3", 0.3535], ["Te", "2d", "1/3", "2/3", 0.8234], ["S", "1b", 0, 0, 0.5]], "relaxed_in": "r²SCAN+rVV10", "starting_structure": "a calculated one from the Open Quantum Materials Database"}, "values": {"net_doping_per_cm3": [1e+18, 1e+19, 1e+20, 1e+21], "seebeck_coefficient_microvolt_per_K": {"300 K": [-496, -300, -125, -31], "600 K": [-586, -388, -199, -60], "900 K": [-638, -440, -247, -85]}, "seebeck_coefficient_with_scattering_by_density_of_states_microvolt_per_K": {"300 K": [-450, -256, -91, -16], "600 K": [-539, -342, -157, -34], "900 K": [-590, -392, -201, -52]}, "seebeck_coefficient_by_axis_microvolt_per_K": {"a": {"300 K": [-495, -300, -124, -31], "600 K": [-586, -388, -199, -62], "900 K": [-639, -441, -248, -89]}, "c": {"300 K": [-496, -300, -125, -31], "600 K": [-586, -388, -199, -56], "900 K": [-636, -438, -245, -77]}}, "conductivity_over_relaxation_time_1e18_per_ohm_m_s": {"300 K": [0.069, 0.68, 6.7, 60], "600 K": [0.066, 0.66, 6.6, 59], "900 K": [0.064, 0.64, 6.4, 58]}, "conductivity_over_relaxation_time_by_axis_1e18_per_ohm_m_s": {"a": {"300 K": [0.07, 0.69, 6.8, 61], "600 K": [0.067, 0.67, 6.6, 60], "900 K": [0.065, 0.65, 6.5, 59]}, "c": {"300 K": [0.066, 0.66, 6.5, 58], "600 K": [0.065, 0.64, 6.4, 57], "900 K": [0.062, 0.62, 6.1, 54]}}, "undoped_seebeck_coefficient_microvolt_per_K": {"900 K": -519}, "undoped_seebeck_coefficient_with_scattering_by_density_of_states_microvolt_per_K": {"900 K": -399}, "undoped_seebeck_coefficient_by_axis_microvolt_per_K": {"a": {"900 K": -415}, "c": {"900 K": -788}}, "undoped_conductivity_over_relaxation_time_1e18_per_ohm_m_s": {"900 K": 0.00022}, "undoped_conductivity_over_relaxation_time_by_axis_1e18_per_ohm_m_s": {"a": {"900 K": 0.00024}, "c": {"900 K": 0.00018}}, "undoped_carriers_of_each_sign_per_cm3": {"900 K": 2500000000000000.0}, "fermi_level_above_the_conduction_band_bottom_eV": {"300 K": [-0.08, -0.02, 0.07, 0.33], "600 K": [-0.22, -0.1, 0.04, 0.33], "900 K": [-0.38, -0.2, -0.01, 0.32]}, "conductivity_mass_in_electron_masses": {"300 K": [0.41, 0.41, 0.42, 0.47], "600 K": [0.42, 0.42, 0.43, 0.48], "900 K": [0.44, 0.44, 0.44, 0.49]}, "seebeck_mass_in_electron_masses": {"300 K": [1.0, 1.0, 1.0, 1.0], "600 K": [1.0, 1.0, 1.0, 1.0], "900 K": [1.0, 1.0, 1.0, 1.0]}, "highest_power_factor_over_relaxation_time_1e10_W_per_m_K2_s": {"300 K": 10, "600 K": 29, "900 K": 50}, "doping_at_that_power_factor_per_cm3": {"300 K": 9e+19, "600 K": 2e+20, "900 K": 4e+20}, "seebeck_coefficient_at_that_power_factor_microvolt_per_K": {"300 K": -132, "600 K": -136, "900 K": -145}, "gap_of_these_bands_eV": 1.68}, "ground_state": {"method": "r²SCAN+rVV10", "program": "dft", "energy_above_hull_meV_per_atom": 28, "magnetic_order": "none"}, "notes_on_the_results": {"notes": ["The bands have a gap of 1.68 eV, against a gap of 1.92 eV without spin–orbit coupling.", "Within 0.3 eV of their bottom, the conduction bands have minima at M (3 valleys). Valleys with a barrier of under 15 meV between them count as one. Where two bands cross, the interpolation can make the crossing look like a valley.", "The sums count the calculated bands' states within 1.2 eV of the band edges, with BoltzTraP2's limit on the Fermi function's argument (fd._FD_XMAX) set to 60. For the second set, our script finds the mean squared velocity at each energy in bins of 0.005 meV, on up to eight randomly shifted k-meshes.", "BoltzTraP2 interpolated the bands from 474 k-points that symmetry leaves distinct, and misses further points near the edges by about 1 meV. The crystal's lattice planes lie up to 11.8 Å apart, so each k-point near a band edge was put on a line of 12 across the zone, at right angles to those planes. As a check, the sums were repeated with lines of half as many, and with a Fourier series that is smoother from one line to the next, each time with other random shifts. That changes the given tables of Seebeck coefficients and conductivities by 1% or less, with a coefficient's size taken as at least 86 μV/K and at most 500.", "The undoped values hang on the gap, and the coefficient above all on the assumption that electrons and holes have the same relaxation time. At 900 K they hold only for a perfect crystal, since a real one's defects can outnumber so few carriers. At 300 and 600 K so few carriers cross the gap that they aren't given."]}, "run_times": {"this_property": ["r²SCAN single point, 2 runs (6 atoms): 7 s (50 k-points) and 9 s (243 k-points) on 4 vCPUs (AMD EPYC).", "r²SCAN single point with band energies, 2 runs (6 atoms, 50 k-points): 7 s (bands at 20 k-points) and 9 s (bands at 52 k-points) on 4 vCPUs (AMD EPYC).", "r²SCAN+SOC single point with band energies, 3 runs (6 atoms, 50 k-points): from 8 s (bands at 31 k-points) to 17 s (bands at 116 k-points) on 16 vCPUs, summing to 40 s.", "r²SCAN+SOC single point with band energies, 2 runs (6 atoms, 50 k-points, bands at 145 k-points): 43 s to 2.9 min each on 4 vCPUs.", "BoltzTraP2, band interpolation and Boltzmann transport, 3 runs (6 atoms, 7 bands): from 8 s to 8 s (both of those: 474 irreducible k-points) on 4 vCPUs (AMD EPYC), summing to 24 s.", "BoltzTraP2, band interpolation and search for valleys (6 atoms, 7 bands, 190 irreducible k-points): 2 s on 4 vCPUs (Intel Xeon).", "Together these used 29 vCPU-minutes."]}}